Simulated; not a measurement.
{"formula": "SrZnNi(PO4)2", "space_group": "P-1", "property": "refractive index and optical absorption", "method": {"name": "r²SCAN+U by independent particles, moved to HSE06's gap, without excitons, local fields, phonons or spin–orbit coupling", "program": "dft", "known_error": "We have no test on magnets, and in our tests on 54 other crystals with direct gaps over 1.2 eV, it missed the refractive index measured below the gap by 3% on average."}, "notes": ["In a magnet one shift for all transitions is crude, and those within an ion's own shell, which colour many such crystals, are missing.", "The onsets share the error of HSE06's gap. In our tests on 44 magnetic insulators of 3d metals, HSE06 missed the measured gap, mostly an edge of absorption, by 0.7 eV on average, and was usually too wide.", "The remaining notes are on the crystal's structure and ground state.", "In our tests on oxides of divalent Mn or Ni, the gap in r²SCAN with a U was mostly too narrow, by up to 1.8 eV.", "r²SCAN+U can choose the wrong magnetic order, or give one to a crystal that really has none."], "values": {"refractive_index_at_long_wavelengths": 1.7, "electronic_permittivity": 2.89, "refractive_index_at_589_nm": 1.72, "refractive_index_at_589_nm_by_polarisation": {"at 18° from b": 1.7, "at 16° from c": 1.72, "at 33° from a": 1.73}, "birefringence_at_long_wavelengths": 0.035, "birefringence_at_589_nm": 0.037, "abbe_number": 66, "onset_of_direct_absorption_at_1_per_μm_eV": 5.62, "onset_above_band_gap_eV": 0.13, "onset_of_direct_absorption_at_10_per_μm_eV": 6.42, "direct_absorption_at_589_nm_per_μm": 0, "efficiency_of_an_ideal_solar_cell_0.5_μm_thick_by_direct_absorption_percent": 0.0}, "structure": {"cell": {"a": 5.419, "b": 6.842, "c": 9.264, "alpha": 110.65, "beta": 101.73, "gamma": 97.95}, "sites": [["Sr", "2i", 0.2551, 0.2016, 0.4491], ["Zn", "2i", 0.4866, 0.3859, 0.144], ["Ni", "2i", 0.1381, 0.8534, 0.0607], ["P", "2i", 0.1003, 0.5758, 0.2636], ["P", "2i", 0.343, 0.0223, 0.8017], ["O", "2i", 0.122, 0.4096, 0.1017], ["O", "2i", 0.1211, 0.9523, 0.8686], ["O", "2i", 0.1591, 0.8005, 0.263], ["O", "2i", 0.1721, 0.4734, 0.7126], ["O", "2i", 0.2394, 0.9993, 0.6312], ["O", "2i", 0.3043, 0.5525, 0.3937], ["O", "2i", 0.451, 0.1171, 0.1936], ["O", "2i", 0.5015, 0.2526, 0.92]], "relaxed_in": "r²SCAN+U (U = 2.4 eV on Ni)", "starting_structure": "a calculated one from the Open Quantum Materials Database"}, "ground_state": {"method": "r²SCAN+U", "program": "dft", "energy_above_hull_meV_per_atom": 3, "magnetic_order": "antiferromagnetic"}, "notes_on_the_results": {"notes": ["Every transition is moved up by 1.31 eV, which makes the least direct gap 5.49 eV, as in HSE06. That is also its band gap.", "The transition across r²SCAN+U's least direct gap is forbidden or nearly so: its Kane energy 2|p|²/m is under 0.01 eV. No transition at that point up to 3.0 eV higher has a mean Kane energy of 1 eV.", "Some polarisation reaches 1 per μm at 5.59 eV, and at 5.80 eV all of them do, a spread of 0.21 eV. The first polarisation lies at 6° from b and the last at 48° from b, 54° apart.", "Up to 12 eV, the mean ε₂, smoothed, has a peak of 0.54 at 6.4 eV."]}, "run_times": {"this_property": ["HSE06 single point with band energies (52 atoms, 12 k-points, bands at 4 k-points, spin-polarised): 89 s on 32 vCPUs (AMD EPYC).", "r²SCAN+U single point with independent-particle optics, 2 runs (52 atoms, 72 k-points, spin-polarised): 4.0 min (1 k-point for the optics, 124 empty bands) and 57 min (179 empty bands) on 16 vCPUs (AMD EPYC).", "Together these used 17 vCPU-hours."]}}